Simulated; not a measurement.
{"formula": "K3Ta2AsSe11", "space_group": "Cc", "property": "each d shell's own U and V, and the gap and moments with them", "method": {"name": "linear response for U and V in r²SCAN, starting from the crystal as relaxed in r²SCAN+rVV10", "program": "dft", "settings": {"element": "Ta"}, "run_in": "r²SCAN+U+V", "as_run": ["The DFT code calculated U and V by linear response in r²SCAN, without spin and with no atom moved, and repeated that until they were self-consistent."], "by_quantity": ["band gap: r²SCAN with its own U and V"], "in_general": "U, the repulsion within a d shell, and V, that with the ligands' p shells, come from their occupations' response to shifted levels, self-consistently in r²SCAN, on the ground state's structure and magnetic order. A U belongs to its functional and orbitals, here the 2+ ions'. Gaps missed measured ones by 0.4 eV on average in chlorides, bromides and chalcogenides, and 1 in oxides. MnF₂'s is over 3 eV too narrow. The DFT code calculates the states, their responses and each U and V. Our own scripts take means, gaps and orbitals' shares from its outputs, and the middle of any V that it gives only as a range.", "caveats": ["U and V are calculated, but the orbitals on which they act were chosen here partly for giving gaps nearer to some measured ones, perhaps including this crystal's."]}, "notes": ["The DFT code calculated U and V by linear response in r²SCAN, without spin and with no atom moved, and repeated that until they were self-consistent."], "values": {"mean_U_by_linear_response_in_r²SCAN_in_eV": 2.94, "mean_V_to_the_ligands_by_linear_response_in_r²SCAN_in_eV": 0.32, "band_gap_by_r²SCAN+U+V_in_eV": 1.52, "band_gap_by_r²SCAN+U_with_its_own_U_and_no_V_in_eV": 1.46, "largest_moment_of_an_atom_by_r²SCAN+U+V_in_μB": 0}, "structure": {"cell": {"a": 14.902, "b": 12.882, "c": 9.946, "beta": 100.61}, "sites": [["K", "4a", 0, 0.0674, 0], ["K", "4a", 0.1174, 0.417, 0.7547], ["K", "4a", 0.2431, 0.0751, 0.6626], ["Ta", "4a", 0.1988, 0.2286, 0.2728], ["Ta", "4a", 0.3832, 0.2921, 0.0878], ["As", "4a", 0.4604, 0.1495, 0.8173], ["Se", "4a", 0.0372, 0.1703, 0.6742], ["Se", "4a", 0.087, 0.3117, 0.0724], ["Se", "4a", 0.1174, 0.3497, 0.4268], ["Se", "4a", 0.1271, 0.076, 0.3299], ["Se", "4a", 0.2031, 0.2019, 0.0127], ["Se", "4a", 0.2986, 0.4656, 0.0264], ["Se", "4a", 0.3078, 0.4062, 0.2521], ["Se", "4a", 0.332, 0.248, 0.4838], ["Se", "4a", 0.3683, 0.1554, 0.2945], ["Se", "4a", 0.3915, 0.3159, 0.8284], ["Se", "4a", 0.395, 0.0922, 0.0123]], "relaxed_in": "r²SCAN+rVV10", "starting_structure": "a measured one from the Crystallography Open Database"}, "notes_on_the_results": {"notes": ["U: Ta1 2.91 and Ta2 2.97 eV. V: Ta–Se 0.45 to 0.50 eV at 2.35 Å and 0.23 eV at 2.89 Å, with 0.19 to 0.44 eV at lengths between.", "Raising the d levels of one Ta atom drives electrons out of its shell at 0.713 per eV with the potential held, and at 0.230 once the other electrons have responded, on average over the Ta atoms. U is roughly the difference of those two rates' reciprocals.", "Occupations of the natural d orbitals, out of 1: Ta1, 3.33 electrons, 0.40, 0.38, 0.35, 0.28, 0.26 of each spin; Ta2, 3.30 electrons, 0.41, 0.38, 0.33, 0.28, 0.25 of each spin.", "Band gap: U and V give 1.52 eV, the same U alone gives 1.46 eV, and plain r²SCAN gives 1.46 eV.", "Within 0.3 eV of the k-mesh's band edges, the valence band is 91% Se p and 3% Ta d, and the conduction band 59% Se p, 18% As p and 10% Ta d. Here d is counted on the 2+ ions' orbitals."]}, "run_times": {"this_calculation": ["r²SCAN+U+V self-consistent Hubbard parameters by DFPT with ground states and bands (34 atoms, 2 k-points, 2-point q-mesh): 34 min on 60 vCPUs (AMD EPYC)."]}}